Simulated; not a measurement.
{"formula": "Zr2MoGa", "space_group": "P4/mmm", "property": "plasma frequency and Fermi velocity", "method": {"name": "r²SCAN", "program": "The DFT code and BoltzTraP2 26.3.1", "known_error": "In our tests on 28 metals, its plasma frequencies missed the measured ones by 13% in the median and were mostly too high, most of all in the magnets Fe and FeSn, at 1.7 and 2.6 times the measured."}, "notes": ["BoltzTraP2 interpolated the bands from 612 irreducible k-points. The sums over the Fermi surface are at 300 K, without spin–orbit coupling. The plasma frequency is Drude's, unscreened. All electrons are taken to have one mean free path λ, which isn't calculated. Correlations that make electrons heavier are left out."], "values": {"plasma_frequency_eV": 4.31, "rms_fermi_velocity_1e5_m_per_s": 5.07, "resistivity_times_mean_free_path_1e-16_ohm_m2": 14.1, "lowest_plasma_frequency_eV": 3.66, "highest_plasma_frequency_eV": 5.37, "resistivity_times_mean_free_path_along_best_axis_1e-16_ohm_m2": 9.32, "resistivity_times_mean_free_path_along_worst_axis_1e-16_ohm_m2": 19.0}, "structure": {"cell": {"a": 4.584, "c": 3.542}, "sites": [["Zr", "2e", 0, 0.5, 0.5], ["Mo", "1a", 0, 0, 0], ["Ga", "1c", 0.5, 0.5, 0]], "relaxed_in": "r²SCAN", "starting_structure": "a calculated one from the Alexandria database"}, "ground_state": {"method": "r²SCAN", "program": "dft", "energy_above_hull_meV_per_atom": 93, "magnetic_order": "none"}, "notes_on_the_results": {"notes": ["The plasma frequency is 3.66 eV in the ab plane and 5.37 along c, with a root mean square of 4.31. On their own k-mesh, these sums have 0.51 states per eV and atom at the Fermi level.", "The resistivity times λ is 19.0 × 10⁻¹⁶ Ω m² in the ab plane and 9.32 along c, with a harmonic mean of 14.1."]}, "run_times": {"this_property": ["r²SCAN single point with band energies, 5 runs (4 atoms, 588 k-points): from 8 s (bands at 100 k-points) to 20 s (bands at 252 k-points) on 4 vCPUs (Intel Xeon), summing to 70 s.", "BoltzTraP2, band interpolation and Boltzmann transport, 3 runs (4 atoms, 7 bands): from 6 s (100 irreducible k-points) to 9 s (612 irreducible k-points) on 4 vCPUs (AMD EPYC), summing to 22 s.", "Together these used 6.1 vCPU-minutes."]}}